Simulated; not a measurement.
{"formula": "Ba2Ag3InSn4", "space_group": "P-4m2", "property": "Bader charges", "method": {"name": "r²SCAN, with Bader's analysis of the density", "program": "our DFT code", "known_error": "In our tests on over 100 crystals, our DFT code's and VASP's mean charges of an element differed by 0.01 e in the median, and by about 0.3 e at most, in perchlorates, where our DFT code's match a calculation with all the electrons."}, "notes": ["Sites are numbered by element in the order of the structure's list, and are given only where an element's atoms differ by 0.05 e or more.", "A Bader charge is not an oxidation state: in a salt it's usually smaller, and in an alloy it also counts how the atoms share the space.", "Our own script averages the atoms' charges, and gives any maximum of the density on a bond between two like atoms of a non-metal or metalloid to those atoms.", "Electrons between the atoms, as in an electride, count as an atom's unless the density has a maximum there.", "The values leave out spin–orbit coupling."], "values": {"mean_charges_e": {"Ba": 1.28, "Ag": -0.49, "In": 0.05, "Sn": -0.28}, "charges_of_unlike_sites_e": {"Ag1": -0.38, "Ag2": -0.55, "Sn1": -0.12, "Sn2": -0.1, "Sn3": -0.46}, "mean_basin_volumes_Å3": {"Ba": 28.3, "Ag": 24.8, "In": 25.9, "Sn": 29.6}}, "structure": {"cell": {"a": 4.783, "c": 12.037}, "sites": [["Ba", "2g", 0, 0.5, 0.2514], ["Ag", "1a", 0, 0, 0], ["Ag", "2g", 0, 0.5, 0.6312], ["In", "1b", 0.5, 0.5, 0], ["Sn", "1c", 0.5, 0.5, 0.5], ["Sn", "1d", 0, 0, 0.5], ["Sn", "2g", 0, 0.5, 0.8609]], "relaxed_in": "r²SCAN", "starting_structure": "a calculated one from the Alexandria database"}, "ground_state": {"method": "r²SCAN", "program": "our DFT code", "energy_above_hull_meV_per_atom": 0, "magnetic_order": "none"}, "run_times": {"this_property": ["Our DFT code, r²SCAN single point with Bader charges (10 atoms, 324 k-points): 47 s on 4 vCPUs (AMD EPYC)."]}}